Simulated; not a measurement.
{"formula": "Ca2MgPt2Sn3", "space_group": "Cm", "property": "electric field gradients and quadrupole couplings", "method": {"name": "r²SCAN", "program": "dft", "known_error": "These runs use's own PAW data, which differ from the ground state's."}, "notes": ["The gradients are for atoms at rest. Vzz is the tensor's principal value of largest size. A coupling is the size of eQVzz/h, for the isotope's tabulated quadrupole moment Q (Stone, IAEA, INDC(NDS)-0833, 2021). A site's number counts its element's sites in the structure's order.", "Spin–orbit coupling is left out, which can move the gradients at and beside Pt and Sn. In our tests it moved some heavy elements' by next to nothing, and Bi's in Bi₂Se₃ by over half."], "caution": "Some of these results are doubtful; see the notes after them.", "structure": {"cell": {"a": 10.783, "b": 4.403, "c": 7.581, "beta": 90.96}, "sites": [["Ca", "2a", 0, 0, 0], ["Ca", "2a", 0.1351, 0, 0.4961], ["Mg", "2a", 0.4111, 0, 0.2998], ["Pt", "2a", 0.2819, 0, 0.9885], ["Pt", "2a", 0.8567, 0, 0.5016], ["Sn", "2a", 0.4291, 0, 0.6949], ["Sn", "2a", 0.7085, 0, 0.794], ["Sn", "2a", 0.7131, 0, 0.2002]], "relaxed_in": "r²SCAN", "starting_structure": "a calculated one from the Open Quantum Materials Database"}, "values": {"sites": {"Ca1": {"Vzz_1e21_V_per_m2": 3.02, "asymmetry": 0.82, "isotope": "43Ca", "quadrupole_coupling_size_MHz": 2.98, "highest_NQR_line_MHz": 0.593}, "Ca2": {"Vzz_1e21_V_per_m2": -3.26, "asymmetry": 0.72, "isotope": "43Ca", "quadrupole_coupling_size_MHz": 3.22, "highest_NQR_line_MHz": 0.652}, "Mg": {"Vzz_1e21_V_per_m2": 1.71, "asymmetry": 0.27, "isotope": "25Mg", "quadrupole_coupling_size_MHz": 8.22, "highest_NQR_line_MHz": 2.43}, "Pt1": {"Vzz_1e21_V_per_m2": 5.73, "asymmetry": 0.74, "Vzz_axis": "at 17° to its shortest bond (to Mg)"}, "Pt2": {"Vzz_1e21_V_per_m2": 5.37, "asymmetry": 0.56, "Vzz_axis": "towards a neighbouring Sn"}, "Sn1": {"Vzz_1e21_V_per_m2": 15.8, "asymmetry": 0.36}, "Sn2": {"Vzz_1e21_V_per_m2": 12.6, "asymmetry": 0.48}, "Sn3": {"Vzz_1e21_V_per_m2": 4.6, "asymmetry": 0.15}}}, "ground_state": {"method": "r²SCAN", "program": "dft", "energy_above_hull_meV_per_atom": 12, "magnetic_order": "none"}, "notes_on_the_results": {"notes": ["By Löwdin's projections in the DFT code, Pt1's d orbitals hold 9.12 electrons, and dxy + dx²−y² − (dxz + dyz)/2 − dz² is +0.03, with z along the axis of Vzz; Pt2's d orbitals hold 9.18 electrons, and dxy + dx²−y² − (dxz + dyz)/2 − dz² is +0.01, with z along the axis of Vzz. These counts move charge from anions to cations, so they compare only between sites with like neighbours, and to about 0.03 electron. A positive imbalance makes Vzz more positive, but uneven p orbitals, which aren't counted, often outweigh it.", "The gradient at Pt1 and Pt2 is what is left of large parts that cancel.", "At Ca1, Ca2, Mg, Sn1, Sn2 and Sn3, a coarser mesh of k-points may change the gradient by up to a quarter, or by 0.04 × 10²¹ V/m² where it is small.", "We haven't compared a gradient at Pt1 and Pt2 with measurement, so the known error doesn't cover it.", "Where the asymmetry is near 1, Vzz's sign and axis say little."]}, "run_times": {"this_property": ["r²SCAN single point with electric field gradients (8 atoms, 2,240 k-points): 77 s on 16 vCPUs (Intel Xeon).", "r²SCAN single point with electric field gradients on a coarser k-mesh as a check (8 atoms, 1,080 k-points): 4.0 min on 4 vCPUs (Intel Xeon).", "r²SCAN single point (8 atoms, 540 k-points): 24 s on 16 vCPUs (AMD EPYC).", "Together these used 43 vCPU-minutes."]}}